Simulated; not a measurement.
{"film": "amorphous InGaZnO₄", "defect": "an oxygen vacancy", "method": "Plane-wave PAW DFT in VASP 6.6.1, with the potentials In_d, Ga_d_GW, Zn, O and H, at 450 eV, in a periodic amorphous cell of about 72 metal atoms, made self-consistent at the one k-point (¼, ¼, ¼). Each run begins with a rough one in PBEsol, which in a charged cell gives a BRMIX warning, as it starts from neutral atoms. Every run is a single point at a structure that r²SCAN relaxed in our DFT code, in a cell that a learned potential had quenched. A defect's structure is a minimum from a search about one site. It needn't be the lowest there, nor its charge the stable one. The cell has one defect for about 100 O, and a uniform background cancels any charge. Its O are matched to the perfect film's by the least movement, which also names any vacant site, and a distance from the defect is from the nearest of that site and its H. r²SCAN and LAK are meta-GGAs, and HSE06 is a screened hybrid. A hyperfine coupling, as ESR or ENDOR sees it, is between the cell's one unpaired electron and a nucleus, with the atoms at rest, scalar relativity and no spin–orbit coupling. It has an isotropic (Fermi contact) part and a dipolar one, and its principal values include both. The core's polarisation is included for O, and left out for the metals. The nuclear g-factors are 5.586 for ¹H, −0.758 for ¹⁷O, 1.231 for ¹¹⁵In, 1.344 for ⁶⁹Ga and 0.350 for ⁶⁷Zn, from PySCF's table. An atom's spin is that within its own sphere, so the atoms' spins add up to less than one, and H's small sphere holds only about 37% of a neutral H atom's. The spread is the share of the atoms over which the spin lies, by the participation ratio of their spins' sizes. The pattern's standard deviation is that in field of all the ESR lines together, resolved splittings included, from the couplings of all the cell's In, Ga and H, taken as those isotopes, over all directions, at a g of 2 and in a much greater field. It isn't one line's width, and where one nucleus gives most of it, ESR may see separate lines. In, Ga and Zn count as bonded to O within 2.65, 2.35 and 2.5 Å, and to H within 2.45, 2.2 and 2.25, and H to O within 1.3.", "film's_making": "The film is modelled by 8 cubic, periodic and stoichiometric cells of 168 atoms, with no surface and no hydrogen of their own. A learned potential cooled each from a melt, at 10 K/ps from 1,900 to 700 K, at no pressure. r²SCAN relaxed the cells to zero pressure, though a cube keeps a shear stress of about 1 GPa, and aged them: it put a vacancy (neutral, and +2) or a proton at each O, or a hydride beside each metal atom, relaxed, undid that and relaxed again, and kept any form that was over 0.04 eV lower with no O–O or metal–metal bond. A wider search can still find lower ones. A sputtered or ALD film isn't made so, and its structure may differ.", "known_errors": "Such a form is almost never the stable one, and many sites have none. Of about 2,100, 99% lay over the mean of the two neighbouring charges in HSE06, and a neutral H atom by 1.7 to 3.2 eV. In eight small radicals in r²SCAN, each element's largest principal values were on average within 3% of those of PySCF with all electrons. In another, whose spin lies in a p orbital of O, r²SCAN's isotropic part there was 50% too large, and HSE06's 4%. At a Zn with spin in its d shell, the core's term that is left out can exceed the isotropic coupling. In six defects' cells in r²SCAN, four k-points moved the largest isotropic coupling by at most 3%, though in three the gap closed, so a larger cell, which wasn't tried, might not hold the electron so. LAK's and HSE06's values are at r²SCAN's structure, and would differ at their own. No second code has repeated a film.", "lab_check": "Against the largest principal values at ten nuclei, of interstitial Zn in ZnSe, H in CaF₂, muonium in MgO and the radicals ZnH, GaO and InO, HSE06's median miss was 5%, with eight within 30%, which passes our bars of 15% and three quarters. r²SCAN's was 5%, and LAK's 6%. But the only Ga and In among them, in GaO and InO, were 46 and 68% too small in HSE06, 30 and 44% in r²SCAN, and 10 and 12% in LAK. We found no measured coupling of a vacancy, or in a film.", "series": "Hyperfine couplings: oxygen vacancies in amorphous InGaZnO₄", "cell": {"name": "cell 8, site 121", "atoms_with_no_defect": "In24 Ga24 Zn24 O96", "side_Å": 12.92, "film's_density_g/cm³": 5.84}, "charge": "+1", "metals_about_the_vacant_site_in_the_perfect_film": "GaZn2", "atoms_within_4_Å_of_the_defect_or_described_below,_by_their_numbers_in_this_cell,_xyz_in_Å": "the vacant site: 0.00 0.00 0.00; Ga 27: 1.49 -0.01 0.87; Zn 63: -1.01 -0.88 -1.68; Zn 70: -1.71 1.65 0.40; O 75: -2.08 0.78 -1.26; O 139: 2.49 0.26 -0.65; O 84: -1.51 -2.23 -0.33; O 94: 1.45 1.62 1.86; O 121: 0.72 -1.53 -2.45; O 85: 2.22 -1.42 1.80; Ga 29: 2.14 -0.49 -2.34; O 95: -3.10 0.09 1.05; O 73: -1.56 1.91 2.33; Ga 25: -2.90 -1.70 0.71; Zn 66: 0.10 1.35 3.35; O 76: 1.67 3.11 -1.39; O 97: -0.67 1.22 -3.60; O 123: -1.22 3.71 0.31; Ga 44: 3.10 1.97 -1.40; Zn 57: 1.16 -1.60 3.43; In 8: 3.38 2.46 2.42; In 12: 4.37 -0.99 3.12; In 0: -4.25 0.48 -0.78", "about_this_form": ["In r²SCAN this form's highest filled level lies over the conduction edge or within 0.6 eV of it, so in a larger cell the band may take its electrons."], "electrons": "one more than O²⁻, OH⁻, H⁻ and H₂ need", "spin's_spread": {"r²SCAN": 0.038, "LAK": 0.038, "HSE06": 0.031}, "atom_with_the_most_spin_in_its_sphere": {"r²SCAN": "Ga 27", "LAK": "Ga 27", "HSE06": "Ga 27"}, "nuclei,_which_are_any_H_and_the_atoms_with_the_most_spin_or_contact_density": [{"nucleus": "⁶⁹Ga of atom 27", "neighbours": "O at 1.84, 1.84 and 1.90 Å; nearest metal Zn at 3.03 Å", "from_the_defect_Å": 1.73, "in_the_perfect_film": "O at 1.80, 1.85, 1.87 and 1.88 Å; nearest metal Zn at 3.07 Å", "moved_from_there_Å": 0.1, "spin_in_s,_p_and_d": {"r²SCAN": "0.104 0.095 0.005", "LAK": "0.109 0.094 0.004", "HSE06": "0.110 0.098 0.008"}, "isotropic_coupling_MHz": {"r²SCAN": 2032, "LAK": 2152, "HSE06": 2123}, "principal_values_MHz": {"r²SCAN": [1970, 1971, 2156], "LAK": [2085, 2085, 2286], "HSE06": [2057, 2057, 2254]}}, {"nucleus": "¹⁷O of atom 85", "neighbours_(and_how_many_O_each_metal_has)": "Ga at 1.84 Å (3 O), Zn at 1.95 Å (4 O), Zn at 2.09 Å (4 O), In at 2.56 Å (6 O)", "from_the_defect_Å": 3.19, "in_the_perfect_film": "Ga at 1.85 Å (4 O), Zn at 1.95 Å (4 O), Zn at 2.07 Å (4 O), In at 2.53 Å (6 O)", "moved_from_there_Å": 0.01, "spin_in_s,_p_and_d": {"r²SCAN": "0.006 0.051 0.000", "LAK": "0.006 0.058 0.000", "HSE06": "0.006 0.051 0.000"}, "isotropic_coupling_MHz": {"r²SCAN": -54.3, "LAK": -56.5, "HSE06": -55.0}, "principal_values_MHz": {"r²SCAN": [-43.5, -44.1, -75.3], "LAK": [-45.5, -45.8, -78.1], "HSE06": [-43.7, -44.5, -76.9]}}, {"nucleus": "¹⁷O of atom 94", "neighbours_(and_how_many_O_each_metal_has)": "Ga at 1.90 Å (3 O), Zn at 2.03 Å (4 O), In at 2.18 Å (6 O), In at 2.64 Å (6 O)", "from_the_defect_Å": 2.86, "in_the_perfect_film": "Ga at 1.88 Å (4 O), Zn at 2.00 Å (4 O), In at 2.13 Å (6 O)", "moved_from_there_Å": 0.14, "spin_in_s,_p_and_d": {"r²SCAN": "0.010 0.042 0.000", "LAK": "0.010 0.047 0.000", "HSE06": "0.011 0.040 0.000"}, "isotropic_coupling_MHz": {"r²SCAN": -94, "LAK": -95, "HSE06": -102}, "principal_values_MHz": {"r²SCAN": [-86, -86, -111], "LAK": [-86, -86, -112], "HSE06": [-93, -93, -120]}}, {"nucleus": "¹¹⁵In of atom 8", "neighbours": "O at 2.11, 2.11, 2.18, 2.24, 2.25 and 2.32 Å; nearest metal Zn at 2.93 Å", "from_the_defect_Å": 4.83, "in_the_perfect_film": "O at 2.12, 2.13, 2.13, 2.24, 2.26 and 2.34 Å; nearest metal Zn at 2.93 Å", "moved_from_there_Å": 0.01, "spin_in_s,_p_and_d": {"r²SCAN": "0.009 0.004 0.001", "LAK": "0.008 0.004 0.001", "HSE06": "0.009 0.004 0.001"}, "isotropic_coupling_MHz": {"r²SCAN": 270, "LAK": 227, "HSE06": 253}, "principal_values_MHz": {"r²SCAN": [264, 265, 280], "LAK": [221, 222, 238], "HSE06": [247, 248, 264]}}, {"nucleus": "¹¹⁵In of atom 12", "neighbours": "O at 2.04, 2.17, 2.18, 2.25, 2.32 and 2.56 Å; nearest metal Zn at 3.12 Å", "from_the_defect_Å": 5.46, "in_the_perfect_film": "O at 2.04, 2.17, 2.18, 2.26, 2.35 and 2.53 Å; nearest metal Zn at 3.12 Å", "moved_from_there_Å": 0.02, "spin_in_s,_p_and_d": {"r²SCAN": "0.003 0.001 0.000", "LAK": "0.002 0.001 0.000", "HSE06": "0.002 0.001 0.000"}, "isotropic_coupling_MHz": {"r²SCAN": 83.8, "LAK": 63.2, "HSE06": 65.2}, "principal_values_MHz": {"r²SCAN": [82.5, 82.6, 86.5], "LAK": [61.7, 61.8, 66.1], "HSE06": [63.8, 63.9, 67.9]}}, {"nucleus": "¹¹⁵In of atom 0", "neighbours": "O at 2.10, 2.17, 2.19, 2.21, 2.25 and 2.34 Å; nearest metal Ga at 2.97 Å", "from_the_defect_Å": 4.35, "in_the_perfect_film": "O at 2.11, 2.15, 2.19, 2.20, 2.23 and 2.40 Å; nearest metal Zn at 2.97 Å", "moved_from_there_Å": 0.05, "spin_in_s,_p_and_d": {"r²SCAN": "0.002 0.000 0.000", "LAK": "0.002 0.000 0.000", "HSE06": "0.002 0.000 0.000"}, "isotropic_coupling_MHz": {"r²SCAN": 67.8, "LAK": 53.0, "HSE06": 55.9}, "principal_values_MHz": {"r²SCAN": [67.1, 67.3, 68.8], "LAK": [52.3, 52.6, 54.1], "HSE06": [55.2, 55.4, 57.0]}}], "ESR_pattern's_standard_deviation_mT": {"whole": {"r²SCAN": 87.7, "LAK": 90.1, "HSE06": 89.8}, "without_the_nucleus_that_adds_most": {"r²SCAN": 33.0, "LAK": 26.8, "HSE06": 29.2}}, "run_times": ["r²SCAN single point with spin, and hyperfine couplings, in VASP (167 atoms): 3,840 s on 16 vCPUs (AMD EPYC).", "LAK single point with spin, and hyperfine couplings, in VASP (167 atoms): 3,867 s on 16 vCPUs (AMD EPYC).", "HSE06 single point with spin, and hyperfine couplings, in VASP (167 atoms): 4,341 s on 32 vCPUs (AMD EPYC)."]}